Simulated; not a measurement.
{"formula": "Tm3FeSi3", "space_group": "C2/m", "property": "pair of antisites", "of": {"defect": "Fe and Si on each other's sites", "charge": 0}, "method": {"name": "r²SCAN supercell, relaxed in a fixed cell", "program": "our DFT code", "known_error": "It wasn't checked against measurement; in our tests larger cells changed it by up to 0.52 eV, and may change it by more where the two atoms aren't neighbours or leave their sites."}, "notes": ["Two nearby atoms of unlike elements, from among Fe, Si and Tm, were exchanged in an antiferromagnetic supercell of 84 atoms that repeats every 11.1 Å, and all atoms were relaxed in the fixed cell.", "An element's sites are numbered in the order in which the structure lists them.", "The remaining notes are on the crystal's structure and ground state.", "Tm is calculated as trivalent, with its 4f electrons held in the core, so their moment and levels are left out. Its PAW file is pslibrary's, regenerated with an added f projector that was set by agreement with VASP.", "r²SCAN puts the magnetic metals Cr, Fe and Co too low in energy beside many of their compounds, so one that has been made can seem unstable, most of all where that element is among its competing phases.", "r²SCAN can give a metal moments that are too large, or that the real one lacks, and can choose the wrong order."], "caution": "The crystal's structure or ground state is in some doubt; see the notes after the results.", "values": {"energy_to_exchange_two_nearby_atoms_eV": 1.79}, "structure": {"cell": {"a": 10.324, "b": 4.131, "c": 13.37, "beta": 110.77}, "sites": [["Tm", "4i", 0.0256, 0, 0.3786], ["Tm", "4i", 0.1015, 0, 0.9208], ["Tm", "4i", 0.2474, 0, 0.2277], ["Fe", "4i", 0.2547, 0, 0.5901], ["Si", "4i", 0.362, 0, 0.4566], ["Si", "4i", 0.3856, 0, 0.9247], ["Si", "4i", 0.451, 0, 0.7625]], "relaxed_in": "r²SCAN", "starting_structure": "a calculated one from the Materials Project"}, "ground_state": {"method": "r²SCAN", "program": "our DFT code", "energy_above_hull_meV_per_atom": 2, "magnetic_order_without_4f_moments": "antiferromagnetic"}, "notes_on_the_results": {"notes": ["The cheapest pair that stays exchanged is Fe–Si1 (2.35 Å), whose exchange takes 1.79 eV.", "The mean distance to the atoms that were nearest to each site goes from 2.40 to 2.50 Å with Si on Fe's site (3 Si and 1 Fe, which end at 2.36 to 2.62 Å) and from 2.38 to 2.38 Å with Fe on Si1's site (1 Si and 2 Fe).", "The exchanged atoms' moments: Fe +2.5 μB, against −2.2 on its own site. Each is counted in a sphere whose size follows the atom's shortest bond, so part of a change can come from that. It has a net moment of 4.23 μB.", "A learned potential (PET-OMat) gave DFT its first guesses, and found no other low minimum by pushing the atoms around this pair, leaving aside any in which it goes back. Also relaxed: Fe–Si1 (2.37 Å), 0.37 eV higher; Fe–Si3 (2.47 Å), 0.55 eV higher; Fe–Si1 (2.41 Å), 0.55 eV higher; Fe–Si2 (4.19 Å), 0.78 eV higher; Si2–Tm2 (2.89 Å), 2.98 eV higher; Si2–Tm3 (4.89 Å), 4.85 eV higher; Si2–Tm3 (4.75 Å) from a pushed guess, 5.06 eV higher; Si2–Tm3 (4.75 Å) from its first guess, 5.10 eV higher. Part of that comparison is only on the relaxation's coarser k-points. Fe–Tm1 (3.01 Å), Si2–Tm3 (2.88 Å), Si3–Tm3 (2.94 Å) and Si2–Tm2 (3.05 Å) don't count, since on relaxing one of the two atoms goes back to its own site. Further pairs were relaxed only with that potential, which puts Fe–Tm1 (2.96 Å), Fe–Tm3 (3.18 Å), Fe–Tm3 (3.22 Å) and 21 more higher, though it can misrank them.", "The remaining notes are on the crystal's structure and ground state.", "In its magnetic order, a distortion shifts atoms by up to 0.02 Å, which is averaged out in the structure that is given."]}, "run_times": {"this_property": ["The learned potential PET-OMat, relaxations of a supercell with an antisite pair, 2 runs (84 atoms): 63 s (2 defect positions) and 81 s (34 defect positions) on 16 vCPUs (AMD EPYC).", "Our DFT code, r²SCAN relaxation in a fixed cell, 18 runs (84 atoms, 12 k-points, spin-polarised): from 2.0 min (4 steps) to 16 min (21 steps) on 16 vCPUs, summing to 2.3 h.", "Our DFT code, r²SCAN single point, 8 runs (spin-polarised): from 58 s (28 atoms, 36 k-points) to 7.4 min (28 atoms, 336 k-points) on 16 vCPUs (AMD EPYC), summing to 42 min.", "Our DFT code, r²SCAN single point, 2 runs (84 atoms, 112 k-points, spin-polarised): 25 to 33 min each on 32 vCPUs.", "Together these used 80 vCPU-hours.", "Its runs, timed or not, include those on the perfect crystal."]}}